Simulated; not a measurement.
{"subject": "Diffusion of one Zr adatom on Al(100)", "series": ["Adatoms on Al(100), in which the adatom changes", "Zr adatoms on metals' fcc (100) faces, in which the substrate's metal changes"], "substrate": "The cell has Al₈₀ and one adatom, in 11.28 × 11.28 Å at 90°, and is 23.5 Å high. It was cut from the fcc crystal (a = 3.990 Å in r²SCAN+rVV10), with close-packed rows along x, and its lowest 32 atoms are held. The clean slab was relaxed in each semilocal method, also from one random shake, which found nothing lower by over 0.02 eV. No other reconstruction was tried, whatever the real face does.", "method": {"r²SCAN+rVV10": "Plane-wave PAW in the DFT code, with a cutoff of 450 eV (the middle of a smooth one), 3 × 3 k-points centred on Γ, Gaussian smearing of 0.15 eV extrapolated to zero, and a dipole correction. Spin is collinear, with a free moment. Each site and saddle is converged to 0.03 eV/Å on DFT's own forces, and each saddle's DFT curvature along its path is negative or nearly zero, unless a doubt says otherwise. Forces had an SCF tolerance of 1e-6 eV an atom, which is looser than the default. Each energy had the default, and the program's search for lower electronic states.", "PBEsol": "Converged in the same way at its own lattice constant (+0.6%), with a cutoff of 420 eV. Its points began at r²SCAN+rVV10's, and it had no search of its own for other sites or paths.", "RPBE": "Converged in the same way at its own lattice constant (+1.9%), with a cutoff of 420 eV. Its points began at r²SCAN+rVV10's, and it had no search of its own for other sites or paths.", "search": "The learned potential PET-MAD-S v1.6.0, corrected to this case's 14 r²SCAN+rVV10 points, proposed the structures. From 4 unlike places it found 2 sites and traced 1 path between sites, and 2 exchanges with one surface atom, of which DFT followed the lowest if it came within about 0.6 eV of the hops. Every energy here is DFT's, but which sites a saddle joins, and the stability of each point in other directions, rest on that corrected potential.", "left_out": "The energies have no zero-point or thermal part, and no spin–orbit coupling. The cell is neutral, and the surface has no defects but those named."}, "known_errors": ["Against 87 measured barriers on flat faces, mostly of metals, r²SCAN+rVV10's median error is 26% (0.08 eV), more often too high than too low, which misses our mark of 20%. Between cases that share an adatom or a substrate and differ by over 0.1 eV, it has the right order in 169 of 186 pairs, with a mean error of 47% of the mean difference. The measurements have errors too, and those of different laboratories sometimes differ severalfold. On the 67 that all three have, the median errors are 25% in r²SCAN+rVV10, 26% in PBEsol and 19% in RPBE.", "Against 26 measured adsorption energies of metal atoms, nearly all on metals, r²SCAN+rVV10's median error is 26% (0.53 eV; always guessing the measured median gives 15%), and it binds too strongly in 21. That misses our mark of 10%.", "A harder search from other starts, begun on another potential, was made for 24 random cases of this sort. It changed none of 31 barriers by over 0.03 eV, and 2 more had a value in only one of the searches. Rearranged structures are only met by chance, and it met one over 0.1 eV below the usual search's lowest in 1 of those cases. In one its lowest site was 1.6 eV (20%) higher.", "In 15 random cases on flat metals, two more layers with a finer k-mesh and more vacuum changed barriers by a mean of 0.01 eV (2% of their mean size) and at most 0.03 eV, and adsorption energies by a mean of 0.04 eV (1% or less of their mean size) and at most 0.14 eV. In 1 case the larger cell gave no barrier. In one more the two cells' lowest sites were unlike structures, 2.8 eV apart.", "In 11 random cases on flat metals, a wider cell changed barriers by a mean of 0.01 eV (3% of their mean size) and at most 0.07 eV, and adsorption energies by a mean of 0.04 eV (1% of their mean size) and at most 0.11 eV. In one more the two cells' lowest sites were unlike structures, 1.1 eV apart."], "meanings": "An adsorption energy is from the clean slab and the free atom, and is negative where the atom binds. A barrier for hopping is the highest saddle on the lowest route that was found from the adatom's lowest site to a copy of it, less that site's energy. A structure counts as rearranged, and not as a site, if an atom of the slab has left its place, or if the adatom lies over 2 Å below where it would touch the slab from above (by covalent radii). In an exchange the adatom takes a surface atom's place, and that atom becomes the adatom. Its barrier also counts from the lowest site.", "energies_eV": {"barrier for hopping, in the easiest direction": {"r²SCAN+rVV10": 0.745, "PBEsol": 0.641, "RPBE": 0.642}, "barrier for exchange with a surface atom": {"r²SCAN+rVV10": 0.315, "PBEsol": 0.194, "RPBE": 0.18}, "adsorption energy": {"r²SCAN+rVV10": -4.475, "PBEsol": -5.384, "RPBE": -4.53}, "energy after an exchange, from the adatom's lowest site": {"r²SCAN+rVV10": -1.699}}, "agreement_between_methods": ["The barrier for hopping spans 0.104 eV among these 3 methods, or 15% of their mean size.", "The adsorption energy spans 0.909 eV among these 3 methods, or 19% of their mean size.", "Of the easiest hop and exchange, exchange is lower in r²SCAN+rVV10, PBEsol and RPBE.", "They agree on the sign of each energy that more than one of them gives."], "rates_per_second": {"about": "At 25, 100, 250 and 400 °C, for crossing one copy of that saddle from the site that its barrier counts from, by transition-state theory with no tunnelling or recrossing. Every method takes r²SCAN+rVV10's prefactors, which treat the adatom alone, on a held slab, as a quantum harmonic oscillator. The prefactors haven't been checked against measurements, and an error of 0.1 eV in a barrier changes a rate 49-fold at 25 °C and 5.6-fold at 400 °C.", "hopping, in the easiest direction": {"prefactor": "3.4e12, 3.4e12, 3.4e12, 3.4e12 (from vibrations of 4.2, 4.2 and 4.8 THz at the site, and 4.8 and 5.1 THz across the saddle)", "r²SCAN+rVV10": "8.7e-1, 3.0e2, 2.3e5, 9.0e6", "PBEsol": "5.0e1, 7.5e3, 2.3e6, 5.4e7", "RPBE": "4.8e1, 7.3e3, 2.2e6, 5.3e7", "fastest_over_slowest": "57, 25, 10, 6"}, "exchange with a surface atom": {"prefactor": "3.4e12, 3.4e12, 3.4e12, 3.4e12 (assumed to be that for hopping in the easiest direction, so these rates may be tenfold off or more)", "r²SCAN+rVV10": "1.6e7, 1.9e8, 3.1e9, 1.5e10", "PBEsol": "1.8e9, 8.2e9, 4.6e10, 1.2e11", "RPBE": "3.1e9, 1.3e10, 6.3e10, 1.5e11", "fastest_over_slowest": "1.9e2, 67, 20, 10"}}, "routes_in_r²SCAN+rVV10": {"barrier for hopping, in the easiest direction": "Routes of this height span the whole plane. On the corrected potential one of them has 1 move, of 2.8 Å, and advances by (0.0, -2.8) Å.", "barrier for exchange with a surface atom": "On the corrected potential the Al atom that is pushed out ends 4.2 Å from where the adatom was."}, "sites_and_saddles_in_r²SCAN+rVV10": {"lowest site": {"place": "a fourfold hollow", "nearest_neighbours_A": "3 Al at 2.71, 1 Al at 2.72", "height_over_the_clean_slab's_outermost_atom_A": 1.63, "most_displaced_atom_of_the_slab": "Al, by 0.19 Å", "adatom's_Hirshfeld_moment_muB": 0.0, "change_in_the_work_function_eV": -0.82, "atoms_around_the_adatom_A": "Zr 0.00 0.00 0.00; Al 1.53 1.53 -1.63; Al -1.53 1.53 -1.63; Al 1.53 -1.53 -1.63; Al -1.54 -1.54 -1.63; Al 0.00 0.00 -3.48"}, "saddle of the hop": {"energy_over_the_lowest_site_eV": 0.745, "place": "a bridge", "nearest_neighbours_A": "2 Al at 2.55", "height_over_the_clean_slab's_outermost_atom_A": 1.42, "most_displaced_atom_of_the_slab": "Al, by 0.56 Å", "adatom's_Hirshfeld_moment_muB": 0.0, "change_in_the_work_function_eV": -0.66, "adatom's_rough_share_of_the_motion_along_the_path": 0.93, "atoms_around_the_adatom_A": "Zr 0.00 0.00 0.00; Al -1.88 0.00 -1.73; Al 1.89 0.00 -1.72; Al -1.38 2.66 -1.25; Al -1.38 -2.66 -1.25; Al 1.39 2.66 -1.25; Al 1.39 -2.66 -1.25; Al 0.00 1.40 -3.37; Al 0.00 -1.40 -3.37"}, "saddle of the exchange": {"energy_over_the_lowest_site_eV": 0.315, "nearest_neighbours_A": "2 Al at 2.65, 1 Al at 2.70, 1 Al at 2.80, 1 Al at 3.00", "height_over_the_clean_slab's_outermost_atom_A": 1.13, "most_displaced_atom_of_the_slab": "Al, by 1.08 Å, with its neighbours 2 Al at 2.54, 1 Al at 2.61, 1 Zr at 2.70 Å", "adatom's_Hirshfeld_moment_muB": 0.0, "change_in_the_work_function_eV": -0.59, "adatom's_rough_share_of_the_motion_along_the_path": 0.33, "atoms_around_the_adatom_A": "Zr 0.00 0.00 0.00; Al 2.06 -1.17 -1.18; Al -1.17 2.07 -1.18; Al -1.80 -1.78 -0.95; Al 1.83 1.83 -1.08; Al 0.36 0.35 -2.96; Al -2.44 0.32 -3.02; Al 0.33 -2.44 -3.03"}, "end of the exchange": {"energy_over_the_lowest_site_eV": -1.699, "nearest_neighbours_A": "1 Al at 2.85, 2 Al at 2.88, 1 Al at 2.90, 2 Al at 2.95, 2 Al at 2.97, 1 Al at 3.00", "height_over_the_clean_slab's_outermost_atom_A": 0.2, "most_displaced_atom_of_the_slab": "Al, by 2.81 Å, with its neighbours 1 Al at 2.61, 2 Al at 2.66, 1 Zr at 2.85 Å", "place": "in the place of the atom that it pushed out", "adatom's_Hirshfeld_moment_muB": 0.0, "change_in_the_work_function_eV": -0.01, "atoms_around_the_adatom_A": "Zr 0.00 0.00 0.00; Al -1.69 -1.69 1.54; Al -0.15 2.87 -0.21; Al 2.87 -0.16 -0.21; Al 1.29 1.29 -2.25; Al -1.49 1.27 -2.20; Al 1.27 -1.49 -2.20; Al -2.96 -0.13 -0.19; Al -0.13 -2.96 -0.19; Al -1.51 -1.51 -2.12; Al 2.62 2.61 -0.17; Al -2.95 2.64 -0.20; Al 2.65 -2.96 -0.20"}}, "clean_surface": {"work_function_eV": {"r²SCAN+rVV10": 4.42, "PBEsol": 4.35, "RPBE": 4.24}}, "free_atom": {"moment_muB": {"r²SCAN+rVV10": 4.0, "PBEsol": 4.0, "RPBE": 2.0}, "note": "Each is that method's lowest state, while the real atom has 2 unpaired electrons (by ASE's table)."}, "run_times": ["r²SCAN+rVV10 relaxation of a bulk metal in the DFT code (1 atoms): 7 s on 8 vCPUs (AMD EPYC).", "r²SCAN+rVV10 relaxation of a clean slab (80 atoms): 103 s on 16 vCPUs (AMD EPYC).", "search for sites and paths on the learned potential PET-MAD-S v1.6.0 (81 atoms): 137 s on 8 vCPUs (Intel Xeon).", "r²SCAN+rVV10 single points that steer the search in the DFT code, 3 runs (81 atoms): 13 to 18 s each on one H100.", "search for sites and paths on the learned potential PET-MAD-S v1.6.0, corrected to the DFT points so far, 2 runs (81 atoms): 190 to 272 s each on 8 vCPUs (AMD EPYC, Intel Xeon).", "r²SCAN+rVV10 points that settle a minimum, and its search for lower states, in the DFT code, 2 runs (81 atoms): 28 to 31 s each on one H100.", "r²SCAN+rVV10 points that settle a saddle, and its search for lower states, in the DFT code, 2 runs (81 atoms): 32 to 35 s each on one H100.", "r²SCAN+rVV10 single point of a clean slab, with the search for lower states, in the DFT code (80 atoms): 111 s on 16 vCPUs (AMD EPYC).", "r²SCAN+rVV10 states of a free atom in the DFT code (1 atoms): 291 s on 8 vCPUs (AMD EPYC).", "r²SCAN+rVV10 single points for the adatom's vibrations in the DFT code, 2 runs (81 atoms): 18 to 31 s each on one H100.", "PBEsol relaxation of a bulk metal in the DFT code (1 atoms): 5 s on 8 vCPUs (AMD EPYC).", "PBEsol relaxation of a clean slab, 2 runs (80 atoms): 9 to 56 s each on 16 vCPUs (AMD EPYC).", "PBEsol single point of a clean slab, with the search for lower states, in the DFT code (80 atoms): 77 s on 16 vCPUs (AMD EPYC).", "PBEsol states of a free atom in the DFT code (1 atoms): 100 s on 8 vCPUs (AMD EPYC).", "PBEsol points that settle a minimum, and its search for lower states, in the DFT code (81 atoms): 29 s on one H100.", "PBEsol points that settle a saddle, and its search for lower states, in the DFT code, 2 runs (81 atoms): 31 to 32 s each on one H100.", "RPBE relaxation of a bulk metal in the DFT code (1 atoms): 6 s on 8 vCPUs (AMD EPYC).", "RPBE relaxation of a clean slab, 2 runs (80 atoms): 12 to 65 s each on 16 vCPUs (AMD EPYC).", "RPBE single point of a clean slab, with the search for lower states, in the DFT code (80 atoms): 87 s on 16 vCPUs (AMD EPYC).", "RPBE states of a free atom in the DFT code (1 atoms): 22 s on 8 vCPUs (AMD EPYC).", "RPBE points that settle a minimum, and its search for lower states, in the DFT code (81 atoms): 28 s on one H100.", "RPBE points that settle a saddle, and its search for lower states, in the DFT code, 2 runs (81 atoms): 32 to 33 s each on one H100."]}